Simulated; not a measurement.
{"formula": "RbCuPu2Se4", "space_group": "Cmcm", "property": "relaxed structure and formation energy", "method": {"name": "r²SCAN+rVV10", "program": "dft", "known_error": "On compounds of Pa to Cm in our tests, with or without rVV10, it missed over 50 measured formation enthalpies by 0.07 to 0.08 eV per atom and 147 volumes by 2.2% on average."}, "notes": ["A learned potential took the relaxation's first steps, and DFT finished it. No distortion of lower symmetry was looked for, except any that an order of spins or orbitals brings, so the crystal may be unstable against one.", "The values with spin–orbit coupling rest on a further run, with no atom moved and the spins started along c. All the others leave it out. With Pa to Cm we haven't tested the coupling's effect on the formation energy against measurement, and it can differ much between functionals and between programs.", "The hull is built from a list of measured and predicted phases of these elements, in the same method. Most of those were relaxed by a learned potential and then loosely by DFT, which in a few left the potential's cell as it was.", "In our tests the cohesive energies of 22 transition metals missed by 0.4 eV per atom on average, and a compound carries its elements' errors in proportion.", "In our tests the cohesive energies of Th to Cm missed by up to 1 eV per atom.", "The density takes Pu's mass number as 244.", "A label such as Se1 counts that element's sites, in the structure's order.", "The formation energy is relative to bcc Rb, fcc Cu, distorted δ-Pu (not its usual form, antiferromagnetic in r²SCAN+rVV10, unlike the real metal) and trigonal Se.", "Our list of phases has no other structure of this formula, so none was compared.", "A partly filled 5f shell has several states in r²SCAN, and a calculation can end in one that is up to 0.1 eV per atom above the lowest, with another gap and another ranking of the magnetic orders.", "The moments on plutonium are the spins alone, without the orbital moment, which opposes the spin and is usually as large or larger. The real moments on plutonium, and their order, may be quite different, or they may vanish. With five 5f electrons plutonium's real moment is about 1 μB at most, and with six it is zero, so a larger spin here doesn't mean a larger real moment.", "Plutonium has no stable isotope, so this crystal is radioactive.", "r²SCAN+rVV10 can choose the wrong magnetic order, or give one to a crystal that really has none."], "caution": "Some of these results are doubtful; see the notes after them.", "values": {"formation_energy_eV_per_atom": -1.575, "energy_above_hull_meV_per_atom": 0, "cohesive_energy_eV_per_atom": 4.47, "band_gap_eV": 0.46, "gap_is_direct": true, "least_direct_gap_eV": 0.46, "density_g_per_cm3": 7.29, "volume_Å3_per_atom": 27.14, "magnetic_order": "antiferromagnetic", "kind_of_order_is_decided_in_this_method": true, "net_moment_μB_per_formula_unit": 0.0, "formation_energy_with_spin_orbit_eV_per_atom": -1.55, "band_gap_with_spin_orbit_eV": 0.41, "dimensions_of_bonding": 3, "is_polar": false, "nearest_neighbours_Å": {"Cu–Se": 2.44, "Pu–Se": 2.87, "Rb–Se": 3.33}, "neighbours": {"Rb": "8 Se (2 at 3.33, 4 at 3.44 and 2 at 3.91 Å) and 3 Cu (1 at 3.93 and 2 at 3.94 Å) [1 more Se at 4.68 Å]", "Cu": "4 Se (2 at 2.44 and 2 at 2.47 Å) [CuSe₄ tetrahedron, angles 107 to 115°]", "Pu": "6 Se at 2.87 to 2.97 Å [PuSe₆ octahedron, angles 83 to 96°]", "Se1": "4 Pu at 2.97 Å and 2 Rb at 3.91 Å", "Se2": "2 Cu at 2.47 Å (115° apart), 2 Pu at 2.87 Å and 2 Rb at 3.33 Å", "Se3": "1 Cu at 2.44 Å, 3 Pu (2 at 2.89 and 1 at 2.93 Å) and 2 Rb at 3.44 Å"}, "shortest_distances_of_other_pairs_Å": {"Cu–Pu": 3.45}, "lowest_mixture_of_other_formulas": [{"formula": "Pu2Se3", "space_group": "Pnma", "share_of_atoms": 0.417, "formation_energy_eV_per_atom": -1.929, "structure_is_from": "the Materials Project"}, {"formula": "RbPuSe2", "space_group": "R-3m", "share_of_atoms": 0.333, "formation_energy_eV_per_atom": -1.82, "structure_is_by_analogy": true}, {"formula": "RbCu2Se2", "space_group": "I4/mmm", "share_of_atoms": 0.208, "formation_energy_eV_per_atom": -0.65, "structure_is_by_analogy": true}, {"formula": "Cu", "share_of_atoms": 0.042}], "energy_above_that_mixture_meV_per_atom": -29}, "structure": {"cell": {"a": 4.168, "b": 14.552, "c": 14.318}, "sites": [["Rb", "4c", 0, 0.1088, 0.25], ["Cu", "4c", 0, 0.8389, 0.25], ["Pu", "8f", 0, 0.3671, 0.0604], ["Se", "4a", 0, 0, 0], ["Se", "4c", 0, 0.4303, 0.25], ["Se", "8f", 0, 0.2606, 0.613]], "relaxed_in": "r²SCAN+rVV10", "before_relaxation": {"source": "a calculated one from the Alexandria database", "space_group": "Cmcm", "cell": {"a": 4.19, "b": 14.472, "c": 14.411}, "sites": [["Rb", "4c", 0, 0.1079, 0.25], ["Cu", "4c", 0, 0.8367, 0.25], ["Pu", "8f", 0, 0.3667, 0.0601], ["Se", "4a", 0, 0, 0], ["Se", "4c", 0, 0.4267, 0.25], ["Se", "8f", 0, 0.2607, 0.61]]}}, "notes_on_the_results": {"notes": ["Through its 4 Se, Cu shares edges with 4 Pu, and corners with 2 Cu (Cu–Se–Cu 115°) and 2 Pu. Through its 6 Se, Pu shares edges with 2 Cu and 5 Pu, and corners with 1 Cu and 3 Pu (Pu–Se–Pu 143 to 180°). That count leaves out Rb.", "Its gap is called direct or indirect in the zone of the magnetic cell, which is twice as large as the crystal's primitive cell and folds its bands. r²SCAN puts the filled 5f levels of plutonium too high and the empty ones too low, so the real gap may be much wider than r²SCAN's.", "Spin–orbit coupling changes the gap by at most a third, and on average narrows the direct gaps by under a third of the least one, so the bands are taken not to be inverted by it. Its band edges weren't searched for again with spin–orbit coupling, so its gap with that may be too wide."]}, "run_times": {"relaxation_and_ground_state": ["The learned potential PET-OMat, first guess at the structure, which DFT may not use (16 atoms): 6 s on 4 vCPUs (AMD EPYC).", "r²SCAN+rVV10 single point, 16 runs (spin-polarised): from 65 s (16 atoms, 80 k-points, light settings) to 12 min (16 atoms, 96 k-points, light settings) on 16 vCPUs (Intel Xeon), summing to 74 min.", "r²SCAN+rVV10 single point (16 atoms, 240 k-points, spin-polarised): 24 min on 32 vCPUs (Intel Xeon).", "r²SCAN+rVV10 relaxation, 3 runs (spin-polarised): from 3.5 min (32 atoms, 24 k-points, 2 steps) to 34 min (16 atoms, 48 k-points, 6 steps) on 16 vCPUs (Intel Xeon), summing to 48 min.", "r²SCAN+rVV10 relaxation (16 atoms, 240 k-points, spin-polarised, 6 steps): 33 min on 32 vCPUs (Intel Xeon).", "r²SCAN+rVV10 single point, with its SCF unconverged (16 atoms, 240 k-points, spin-polarised): 9.2 min on 16 vCPUs (Intel Xeon).", "r²SCAN+rVV10 relaxation, with its SCF unconverged, 2 runs (16 atoms, spin-polarised): 11 min (240 k-points) and 11 min (48 k-points) on 16 vCPUs (Intel Xeon).", "r²SCAN+rVV10 single point with band energies, 4 runs (32 atoms, spin-polarised): from 4.0 min (48 k-points, bands at 6 k-points) to 9.2 min (48 k-points, bands at 63 k-points) on 16 vCPUs (Intel Xeon), summing to 24 min.", "r²SCAN+rVV10+SOC single point with band energies (32 atoms, 20 k-points, bands at 12 k-points): 48 min on 16 vCPUs (Intel Xeon).", "Together these used 91 vCPU-hours."]}}